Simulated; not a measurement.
{"formula": "YScO2S", "space_group": "P4mm", "property": "surface energy and band edges", "of": {"face": "(1 0 2)", "terminations": ["O, with Y at 0.16 Å beneath it as cut", "O, with Sc at 0.58 Å beneath it as cut"]}, "method": {"name": "r²SCAN on a slab", "program": "dft"}, "notes": ["The cut breaks 5.4 Y–S (3.02 Å), 2.7 Sc–O (2.05 Å), 2.7 Sc–S (2.50 Å) and 2.7 Y–O (2.29 Å) bonds per nm², for the two new faces together.", "The slab's two sides differ, so its energy and stress are their means, and any pair of numbers is in the order of the terminations.", "The slab is bare and stoichiometric. A learned potential (PET-OMat) chose its cut.", "The remaining notes are on the crystal's structure and ground state.", "The gap in r²SCAN is typically 20 to 30% too narrow, by our tests."], "caution": "Some of these results are doubtful; see the notes after them.", "structure": {"cell": {"a": 3.82, "c": 5.832}, "sites": [["Y", "1a", 0, 0, 0], ["Sc", "1b", 0.5, 0.5, 0.3408], ["O", "2c", 0.5, 0, 0.2156], ["S", "1b", 0.5, 0.5, 0.7695]], "relaxed_in": "r²SCAN", "starting_structure": "a calculated one from the Open Quantum Materials Database", "slab": {"atoms": 45, "thickness_A": 20.9, "surface_cell": {"a": 3.82, "b": 9.61, "gamma": 90.0}}}, "values": {"mean_surface_energy_J_per_m2": null, "ionisation_energy_eV": null, "electron_affinity_eV": null}, "ground_state": {"method": "r²SCAN", "program": "dft", "energy_above_hull_meV_per_atom": 38, "magnetic_order": "none"}, "notes_on_the_results": {"notes": ["As cut, the slab has an electric field inside, from a polar cut or from charge that passes between its sides, and it wasn't relaxed. Another termination of this face needn't have one. Such a field tilts a slab's levels, and makes its energy depend on its thickness. So its figures are unreliable, and none is given as a value."], "on_the_method": {"known_error": "None applies, since it gives no value."}}, "run_times": {"this_property": ["The learned potential PET-OMat, first guess at the structure, which DFT may not use (5 atoms): 10 s on 4 vCPUs (AMD EPYC).", "The learned potential PET-OMat, screening and relaxations of candidate slabs, 5 runs (at most 128 atoms): from 48 s (1 face) to 2.9 min (12 faces) on 16 vCPUs (AMD EPYC), summing to 6.4 min.", "r²SCAN single point, 15 runs: from 17 s (40 atoms, 18 k-points, cell with vacuum) to 3.3 min (70 atoms, 64 k-points, cell with vacuum) on 16 vCPUs, summing to 14 min.", "r²SCAN single point, 16 runs: from 7 s (5 atoms, 198 k-points) to 1.8 min (5 atoms, 2,700 k-points) on 4 vCPUs, summing to 9.8 min.", "r²SCAN relaxation in a fixed cell, 4 runs (10 k-points, cell with vacuum): from 21 s (40 atoms, 5 steps) to 48 s (60 atoms, 7 steps) on 16 vCPUs, summing to 2.4 min.", "r²SCAN single point with band energies, 2 runs (60 atoms, 12 k-points, bands at 21 k-points, cell with vacuum): 56 to 78 s each on 16 vCPUs (AMD EPYC).", "r²SCAN single point with band energies, 2 runs (5 atoms, bands at 1 k-point): 4 s (108 k-points) and 7 s (64 k-points) on 4 vCPUs.", "HSE06 single point with band energies (5 atoms, 64 k-points, bands at 1 k-point): 9 s on 16 vCPUs (AMD EPYC).", "HSE06 single point, 2 runs (40 atoms, 8 k-points, cell with vacuum): 86 s to 2.4 min each on 16 vCPUs.", "Together these used 8.4 vCPU-hours.", "These runs were for 8 cuts of its faces together."]}}